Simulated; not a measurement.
{"formula": "YMnAlO5", "space_group": "Pbam", "property": "phonon spectrum", "method": {"name": "harmonic phonons by finite displacements in r²SCAN+U", "program": "The DFT code for the forces and phonopy 4.13 for the interpolation, with our own scripts for the force constants and sums", "known_error": "In our tests of r²SCAN on magnetic insulators, mostly with a U, the highest optical frequency at Γ, without any longitudinal shift, was typically 1% from the measured one and at worst 35% (17 crystals), and the entropy, which lacks the spins' part, up to 22% too low (4)."}, "notes": ["The force constants are from frozen waves at 8 distinct wavevectors, on a superlattice that is at least 11 Å across.", "Its magnetic state has less symmetry than its space group, as has any distortion that comes with it, which can split modes, and where it makes two kinds of one named point, the softer is listed.", "The LO–TO splitting is from Born charges and ε∞ found by perturbation theory with PBEsol+U, on the crystal as relaxed in PBEsol+U, with a U of 3.9 eV on Mn, so the longitudinal modes and the highest frequency are less sure than the rest.", "The optical frequencies at Γ are without the shift of the longitudinal modes.", "The sums over the modes are given whether or not the crystal survives to each temperature, and leave out anharmonicity, thermal expansion and the spins' part.", "An instability between the calculated wavevectors could be missed, as could a weak one to a uniform strain.", "The Debye temperature is that of a Debye spectrum with the same mean frequency, and can lie far from the usual one, which rests on the sound waves.", "The dispersion's lines are in the reciprocal axes of the conventional cell, and run from Γ up to the wave that doubles the primitive cell. A point with * is interpolated, which is least sure for the lowest branches, and can make a real mode imaginary. At ζ = 0 the longitudinal modes have their shift for that direction. Only the lowest and the highest modes are listed, and … stands for the rest.", "Wavevectors q are in the reciprocal axes of the conventional cell.", "The remaining notes are on the crystal's structure and ground state.", "In our tests on oxides, the gap in r²SCAN with a U missed measured ones by 0.5 eV on average, and was about as often too wide as too narrow.", "r²SCAN+U can choose the wrong magnetic order, or give one to a crystal that really has none."], "structure": {"cell": {"a": 7.208, "b": 8.365, "c": 5.587}, "sites": [["Y", "4g", 0.1339, 0.331, 0], ["Mn", "4e", 0, 0, 0.2551], ["Al", "4h", 0.1067, 0.6419, 0.5], ["O", "4f", 0, 0.5, 0.2797], ["O", "4g", 0.1614, 0.0557, 0], ["O", "4h", 0.1587, 0.0704, 0.5], ["O", "8i", 0.1041, 0.791, 0.2521]], "relaxed_in": "r²SCAN+U (U = 1.7 eV on Mn)", "starting_structure": "a guess, made by putting other elements into another crystal's structure, and relaxing or resizing it with learned potentials"}, "values": {"has_imaginary_modes": false, "highest_frequency_cm-1": 826, "optical_frequencies_at_gamma_cm-1": [124, 139, 146, 152, 153, 155, 156, 180, 194, 206, 210, 210, 210, 219, 224, 227, 234, 247, 253, 254, 270, 274, 276, 295, 302, 310, 315, 320, 327, 328, 333, 337, 344, 349, 356, 369, 370, 375, 378, 388, 397, 400, 404, 426, 430, 438, 448, 451, 458, 463, 479, 482, 485, 487, 497, 498, 499, 502, 502, 502, 508, 509, 510, 521, 531, 533, 535, 535, 539, 558, 577, 577, 579, 589, 593, 603, 604, 622, 629, 659, 664, 665, 665, 669, 675, 681, 683, 686, 728, 778, 792, 803, 812], "highest_longitudinal_frequency_at_gamma_cm-1": 826, "frequencies_at_zone_boundary_cm-1": {"q = (0, 1/2, 0)": [85, 85, 85, 85, 153, 153, 157, 157, 168, 168, 172, 172, 183, 183, 199, 199, 226, 226, 236, 236, 248, 248, 276, 276, 281, 281, 297, 297, 314, 314, 315, 315, 327, 327, 352, 352, 360, 361, 364, 364, 371, 371, 391, 391, 399, 400, 409, 409, 458, 458, 460, 460, 474, 474, 480, 481, 494, 494, 502, 503, 508, 508, 511, 511, 523, 523, 536, 536, 544, 544, 559, 559, 567, 567, 580, 580, 607, 607, 611, 611, 624, 624, 637, 637, 672, 672, 680, 680, 690, 690, 738, 738, 797, 797, 808, 808], "q = (1/2, 0, 0)": [100, 100, 100, 100, 143, 143, 155, 155, 160, 160, 168, 168, 208, 208, 219, 219, 220, 220, 234, 234, 242, 242, 273, 273, 279, 279, 297, 297, 299, 299, 315, 315, 320, 320, 336, 336, 344, 344, 378, 378, 392, 392, 400, 400, 414, 414, 429, 429, 439, 439, 452, 452, 478, 478, 489, 489, 495, 495, 498, 498, 499, 499, 504, 504, 518, 518, 521, 521, 542, 542, 561, 561, 568, 568, 580, 580, 597, 597, 612, 612, 615, 615, 652, 652, 667, 667, 677, 677, 685, 685, 722, 722, 797, 797, 822, 822], "q = (0, 0, 1/2)": [111, 116, 148, 149, 150, 152, 154, 159, 162, 171, 192, 194, 196, 198, 201, 218, 220, 223, 239, 254, 259, 260, 266, 271, 281, 286, 293, 302, 310, 315, 318, 319, 324, 331, 333, 343, 345, 352, 367, 369, 383, 386, 389, 412, 415, 425, 427, 444, 447, 451, 453, 454, 471, 475, 476, 479, 485, 487, 495, 497, 505, 507, 510, 511, 515, 532, 535, 545, 548, 551, 551, 554, 554, 576, 579, 589, 596, 598, 618, 623, 628, 644, 652, 654, 671, 672, 676, 677, 686, 707, 713, 762, 771, 775, 793, 798], "q = (1/2, 1/2, 0)": [112, 112, 119, 119, 127, 127, 132, 132, 178, 178, 190, 190, 196, 196, 215, 215, 218, 218, 234, 234, 244, 244, 279, 279, 280, 280, 283, 283, 315, 315, 319, 319, 319, 319, 323, 323, 361, 361, 371, 371, 378, 378, 394, 394, 400, 400, 432, 432, 436, 436, 460, 460, 477, 477, 486, 486, 495, 495, 498, 498, 506, 506, 519, 519, 523, 523, 526, 526, 554, 554, 564, 564, 567, 567, 602, 602, 606, 606, 608, 608, 612, 612, 646, 646, 653, 653, 677, 677, 690, 690, 712, 712, 806, 806, 812, 812], "q = (1/2, 0, 1/2)": [119, 119, 139, 139, 148, 148, 153, 153, 160, 160, 174, 174, 219, 219, 223, 223, 229, 229, 230, 230, 261, 261, 272, 272, 279, 279, 288, 288, 305, 305, 328, 328, 337, 337, 338, 338, 343, 343, 349, 349, 402, 402, 403, 403, 429, 429, 447, 447, 453, 453, 453, 453, 465, 465, 473, 473, 488, 488, 493, 493, 504, 504, 505, 505, 522, 522, 525, 525, 539, 539, 555, 555, 582, 582, 586, 586, 603, 603, 611, 611, 646, 646, 650, 650, 660, 660, 676, 676, 715, 715, 726, 726, 777, 777, 787, 787], "q = (0, 1/2, 1/2)": [131, 131, 151, 151, 161, 161, 166, 166, 166, 166, 178, 178, 192, 193, 196, 196, 224, 224, 226, 226, 273, 273, 276, 276, 284, 284, 298, 298, 305, 305, 324, 324, 338, 338, 344, 344, 344, 345, 373, 373, 375, 376, 393, 393, 416, 416, 436, 436, 440, 440, 474, 474, 479, 479, 487, 487, 499, 499, 503, 503, 508, 508, 512, 512, 530, 530, 534, 534, 536, 536, 561, 561, 569, 569, 587, 587, 609, 609, 611, 611, 622, 622, 642, 642, 667, 667, 683, 683, 707, 707, 735, 735, 764, 764, 797, 797], "q = (1/2, 1/2, 1/2)": [131, 131, 146, 146, 146, 146, 155, 155, 178, 178, 187, 187, 188, 188, 195, 195, 228, 228, 237, 237, 258, 258, 269, 269, 287, 287, 293, 293, 295, 295, 335, 335, 337, 337, 354, 354, 356, 356, 373, 373, 376, 376, 391, 391, 404, 404, 439, 439, 462, 462, 470, 470, 478, 478, 485, 485, 495, 495, 503, 503, 504, 504, 505, 505, 527, 527, 531, 531, 535, 535, 541, 541, 571, 571, 597, 597, 613, 613, 629, 629, 638, 638, 649, 649, 651, 651, 670, 670, 709, 709, 719, 719, 780, 780, 786, 786]}, "dispersion_cm-1": {"(ζ, 0, 0)": {"ζ = 0": [0, 0, 0, 124, 139, 148, 152, 153, 155, 156, 180, 206, 209, 210, 210, 210, 219, "…", 731, 778, 803, 812, 826], "ζ = 1/4*": [53, 53, 84, 134, 135, 135, 145, 153, 154, 161, 176, 194, 204, 214, 215, "…", 729, 786, 802, 815, 825], "ζ = 1/2": [100, 100, 100, 100, 143, 143, 155, 155, 160, 160, 168, 168, 208, 208, 219, 219, 220, 220, 234, 234, 242, 242, 273, 273, 279, 279, 297, 297, 299, 299, "…", 677, 677, 685, 685, 722, 722, 797, 797, 822, 822]}, "(0, ζ, 0)": {"ζ = 0": [0, 0, 0, 125, 139, 146, 152, 153, 155, 156, 180, 194, 206, 210, 210, 210, 224, "…", 740, 792, 793, 803, 812], "ζ = 1/4*": [43, 46, 89, 114, 121, 149, 152, 154, 159, 163, 178, 182, 192, 208, 212, "…", 740, 794, 795, 804, 811], "ζ = 1/2": [85, 85, 85, 85, 153, 153, 157, 157, 168, 168, 172, 172, 183, 183, 199, 199, 226, 226, 236, 236, 248, 248, "…", 690, 738, 738, 797, 797, 808, 808]}, "(0, 0, ζ)": {"ζ = 0": [0, 0, 0, 124, 139, 146, 152, 153, 155, 156, 185, 194, 206, 210, 210, 210, 219, "…", 756, 778, 792, 803, 812], "ζ = 1/4*": [66, 68, 129, 130, 141, 150, 154, 157, 159, 190, 193, 196, 200, 202, 207, "…", 766, 770, 782, 800, 802], "ζ = 1/2": [111, 116, 148, 149, 150, 152, 154, 159, 162, 171, 192, 193, 196, 198, 201, "…", 762, 771, 775, 793, 798]}}, "density_of_states": {"bin_width_cm-1": 50, "percent_of_modes": [0, 1, 5, 8, 9, 7, 9, 7, 6, 10, 11, 7, 7, 6, 3, 3, 1]}, "mean_frequency_cm-1": 427, "mean_frequency_by_element_cm-1": {"Y": 195, "Mn": 360, "Al": 434, "O": 486}, "debye_temperature_of_the_mean_frequency_K": 820, "widest_gap_cm-1": 0, "zero_point_energy_meV_per_atom": 79.5, "vibrational_free_energy_meV_per_atom": {"50 K": 79, "100 K": 79, "200 K": 73, "298 K": 62, "600 K": -6, "1000 K": -151}, "vibrational_entropy_J_per_K_mol_atoms": {"50 K": 0.4, "100 K": 2.3, "200 K": 8.2, "298 K": 14.2, "600 K": 28.5, "1000 K": 40.4}, "isochoric_heat_capacity_J_per_K_mol_atoms": {"50 K": 1.2, "100 K": 4.9, "200 K": 12.7, "298 K": 17.5, "600 K": 22.6, "1000 K": 24.0}, "isochoric_specific_heat_at_298_K_J_per_g_K": 0.557, "mean_on_site_force_constant_N_per_m": {"Y": 233, "Mn": 506, "Al": 336, "O": 249}, "rms_displacement_along_one_axis_at_298_K_Å": {"Y": 0.058, "Mn": 0.051, "Al": 0.057, "O": 0.067}, "rms_displacement_along_one_axis_at_0_K_Å": {"Y": 0.033, "Mn": 0.033, "Al": 0.042, "O": 0.051}, "rms_displacement_by_axis_at_298_K_Å": {"Y": {"a": 0.06, "b": 0.053, "c": 0.06}, "Mn": {"a": 0.055, "b": 0.05, "c": 0.048}, "Al": {"a": 0.057, "b": 0.057, "c": 0.056}, "O": {"a": 0.072, "b": 0.067, "c": 0.062}}}, "ground_state": {"method": "r²SCAN+U", "program": "dft", "energy_above_hull_meV_per_atom": 0, "magnetic_order": "antiferromagnetic"}, "notes_on_the_results": {"notes": ["The zone's boundary is listed only where a wave doubles the cell. The softest mode there has 39% of its kinetic energy on Y, 29% on O and 23% on Mn, and moves the atoms mostly along c. Y moves furthest.", "The spectrum has no gap wider than 6 cm⁻¹.", "The forces are those of its calculated antiferromagnetic order at 0 K."]}, "run_times": {"this_property": ["r²SCAN+U single point, 239 runs (spin-polarised): from 38 s (64 atoms, 32 k-points) to 6.7 min (128 atoms, 16 k-points) on 16 vCPUs, summing to 8.8 h.", "PBEsol+U single point, 2 runs (64 atoms, spin-polarised): 14 s (16 k-points) and 55 s (72 k-points) on 16 vCPUs.", "PBEsol+U relaxation (64 atoms, 16 k-points, spin-polarised, 6 steps): 58 s on 16 vCPUs (Intel Xeon).", "PBEsol+U single point with band energies, 2 runs (64 atoms, 72 k-points, spin-polarised): 62 s (bands at 20 k-points) and 1.7 min (bands at 33 k-points) on 16 vCPUs (AMD EPYC).", "PBEsol+U DFPT permittivity and Born charges with their ground state (64 atoms, 24 k-points, further k-points of its own for the field's response, spin-polarised): 7.3 min on 16 vCPUs (Intel Xeon).", "phonopy, phonon spectrum and thermal properties from given force constants (32 atoms): 6 s on 4 vCPUs (AMD EPYC).", "phonopy, phonon density of states from given force constants (32 atoms): 3 s on 4 vCPUs (AMD EPYC).", "phonopy, phonon dispersion from given force constants (32 atoms): 2 s on 4 vCPUs (AMD EPYC).", "Together these used 144 vCPU-hours."]}}